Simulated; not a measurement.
{"formula": "HfCrFeAl", "space_group": "F-43m", "property": "surface energy and band edges", "of": {"face": "(1 1 1)", "terminations": ["half a plane of Cr, with Hf at 0.89 Å beneath it as cut", "half a plane of Cr, with Al at 0.89 Å beneath it as cut"]}, "method": {"name": "r²SCAN on a slab", "program": "dft"}, "notes": ["The cut leaves half of one plane on each side, and a face that ends in a whole plane can have very different values.", "The cut breaks 18.2 Cr–Fe (3.09 Å), 18.2 Hf–Al (3.09 Å), 12.1 Cr–Al (2.67 Å), 12.1 Hf–Cr (2.67 Å), 6.1 Fe–Al (2.67 Å) and 6.1 Hf–Fe (2.67 Å) bonds per nm², for the two new faces together.", "The slab's two sides differ, so its energy and stress are their means, and any pair of numbers is in the order of the terminations.", "The slab is bare and stoichiometric. A learned potential (PET-OMat) chose its cut and starting positions, from which r²SCAN relaxed it, with its middle held.", "The values leave out spin–orbit coupling.", "The remaining notes are on the crystal's structure and ground state.", "r²SCAN puts the magnetic metals Cr, Fe and Co too low in energy beside many of their compounds, so one that has been made can seem unstable, most of all where that element is among its competing phases.", "In an intermetallic compound, boride, carbide or silicide of a transition metal, the gap in r²SCAN can be too wide as well as too narrow.", "r²SCAN can choose the wrong magnetic order, or give one to a crystal that really has none."], "caution": "Some of these results are doubtful; see the notes after them.", "values": {"mean_surface_energy_J_per_m2": null, "ionisation_energy_eV": null, "electron_affinity_eV": null}, "structure": {"cell": {"a": 6.174}, "sites": [["Hf", "4a", 0, 0, 0], ["Cr", "4c", 0.25, 0.25, 0.25], ["Fe", "4d", 0.75, 0.75, 0.75], ["Al", "4b", 0.5, 0.5, 0.5]], "relaxed_in": "r²SCAN", "starting_structure": "a calculated one from the Open Quantum Materials Database", "slab": {"atoms": 48, "thickness_A": 21.4, "surface_cell": {"a": 4.37, "b": 7.56, "gamma": 90.0}}}, "ground_state": {"method": "r²SCAN", "program": "dft", "energy_above_hull_meV_per_atom": 84, "magnetic_order": "ferrimagnetic"}, "notes_on_the_results": {"notes": ["The slab, or the cell that it's set against, may not have kept the crystal's state of spins and orbitals, since the slab has under a quarter of that cell's gap. So its figures are unreliable, and none is given as a value."], "on_the_method": {"known_error": "None applies, since it gives no value."}}, "run_times": {"this_property": ["The learned potential PET-OMat, first guess at the structure, which DFT may not use (4 atoms): 9 s on 4 vCPUs (AMD EPYC).", "The learned potential PET-OMat, screening and relaxations of candidate slabs, 3 runs (at most 96 atoms): from 24 s (1 face) to 61 s (8 faces) on 16 vCPUs, summing to 1.9 min.", "r²SCAN relaxation in a fixed cell, 12 runs (spin-polarised, cell with vacuum): from 2.6 min (16 atoms, 81 k-points, 4 steps) to 2.9 h (48 atoms, 45 k-points, 6 steps) on 16 vCPUs, summing to 6.4 h.", "r²SCAN relaxation in a fixed cell, with its SCF unconverged, 4 runs (spin-polarised, cell with vacuum): from 2.2 min (16 atoms, 36 k-points) to 15 min (32 atoms, 18 k-points) on 16 vCPUs (AMD EPYC), summing to 27 min.", "r²SCAN single point, 14 runs (spin-polarised): from 1.9 min (16 atoms, 169 k-points, cell with vacuum) to 3.8 h (48 atoms, 104 k-points, cell with vacuum) on 16 vCPUs, summing to 9.0 h.", "r²SCAN single point, 9 runs (spin-polarised): from 88 s (4 atoms, 490 k-points) to 19 min (4 atoms, 3,510 k-points) on 4 vCPUs, summing to 46 min.", "r²SCAN single point, 2 runs (spin-polarised, cell with vacuum): 16 min (32 atoms, 104 k-points) and 20 min (28 atoms, 169 k-points) on 32 vCPUs.", "HSE06 single point with band energies (4 atoms, 5×5×5 k-mesh, bands at 2 k-points, spin-polarised): 39 s on 16 vCPUs (Intel Xeon).", "HSE06 single point, 4 runs (spin-polarised): from 13 s (4 atoms, 5×5×5 k-mesh) to 5.5 h (32 atoms, 15 k-points, cell with vacuum) on 16 vCPUs, summing to 7.5 h.", "r²SCAN single point with band energies, 2 runs (4 atoms, bands at 1 k-point, spin-polarised): 9 s (5×5×5 k-mesh) and 15 s (7×7×7 k-mesh) on 4 vCPUs (AMD EPYC).", "HSE06 single point, with its SCF unconverged, 5 runs (spin-polarised, cell with vacuum): from 2.4 min (20 atoms, 25 k-points) to 9.4 min (32 atoms, 15 k-points) on 16 vCPUs, summing to 28 min.", "r²SCAN single point, with its SCF unconverged (48 atoms, 104 k-points, spin-polarised, cell with vacuum): 4.7 h on 16 vCPUs (AMD EPYC).", "r²SCAN single point, out of memory (48 atoms, 104 k-points, spin-polarised, cell with vacuum): 5 s on 32 vCPUs (AMD EPYC).", "Together these used 478 vCPU-hours.", "These runs were for 4 cuts of its faces together."]}}